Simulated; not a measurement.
{"formula": "Ag2ZnSnS4", "space_group": "I-42m", "property": "point defect", "of": {"defect": "S vacancy"}, "method": {"name": "DD-RSH-CAM supercell at one k-point, with the atoms held where r²SCAN left them after a search in PBEsol, and corrected for its size", "program": "VASP 6.6.1, with our DFT code for the band gap and the permittivities, and pydefect 0.10.1 for the correction", "known_error": "Seven anion vacancies' levels were 0.2 eV from measured ones on average."}, "notes": ["Charges from +2 to 0 were calculated, in a supercell of 48 atoms whose images lie 10.6 Å apart. There, at one mean-value k-point, away from Γ, VASP relaxed seven defect structures with PBEsol, and then, with r²SCAN, the best at each charge that the defect held. A relaxation stops, often at its first step in the second functional, once it is predicted to gain under 4 meV more in the first or 8 meV in the second, and that gain is counted. One that runs out of steps may have up to 50 meV left. The size correction (after Kumagai and Oba) uses a static permittivity of 8.8 to 10.3 by axis.", "The remaining notes are on the crystal's structure and ground state.", "A real form can lie above another if it is made at high pressure or temperature. DFT can also misrank two forms, as r²SCAN puts rutile above anatase, and hcp Co above bcc.", "r²SCAN puts Cu's and Ag's filled d levels too high, so such a compound's gap is typically 0.6 to 1.1 eV too narrow, and can close."], "caution": "Some of these results are doubtful; see the notes after them.", "structure": {"cell": {"a": 5.482, "c": 12.202}, "sites": [["Ag", "4d", 0, 0.5, 0.25], ["Zn", "2a", 0, 0, 0], ["Sn", "2b", 0, 0, 0.5], ["S", "8i", 0.2442, 0.2442, 0.1145]], "relaxed_in": "r²SCAN", "starting_structure": "a calculated one from the Materials Project"}, "values": {"host_band_gap_eV": 1.77, "stable_charges": [1, 0], "further_charges_may_be_stable": true, "transition_levels": [{"charges": "+1/0", "above_valence_band_eV": 0.46, "below_conduction_band_eV": 1.31}]}, "ground_state": {"method": "r²SCAN", "program": "our DFT code", "energy_above_hull_meV_per_atom": 20, "magnetic_order": "none"}, "notes_on_the_results": {"notes": ["VASP then ran DD-RSH-CAM on three of the defect's structures and on the perfect cell, with the atoms held. Those are the states that were stable in r²SCAN or might become so, and the hybrid hasn't tested any other charge. The valence-band top is the perfect cell's highest level, moved by r²SCAN's step from its k-point to the true top, and the gap of 1.8 eV is DD-RSH-CAM's by our DFT code. These values leave out spin–orbit coupling, which narrows the ground state's gap by 0.02 eV. DD-RSH-CAM's share of exact exchange falls from 100% at short range to 14% at long range, which is the inverse of the crystal's electronic permittivity, and is half way between at 0.4 Å.", "As the Fermi level rises through the gap, the defect's charge goes from +1 to 0. (+1/0) lies 0.46 eV above the valence-band top and 1.31 eV below the conduction-band bottom. No negative state was found to be stable in the gap.", "Counting from the valence-band top, the study from r²SCAN's energies, in HSE06's gap of 1.3 eV, has no level in the gap.", "At a charge of +1, with one unpaired electron and 59% of the atoms' spin on one Sn and two S, its nearest Zn (at first 2.35 Å away) moves about 0.65 Å outwards, its nearest Sn (at first 2.43 Å away) moves about 0.3 Å inwards, and its 2 nearest Ag (at first 2.55 Å away) move about 0.6 Å outwards. At a charge of 0, its nearest Zn (at first 2.35 Å away) moves about 0.6 Å outwards, its nearest Sn (at first 2.43 Å away) moves about 0.55 Å inwards, and its 2 nearest Ag (at first 2.55 Å away) move about 0.6 Å outwards.", "At a charge of +2, DD-RSH-CAM leaves a force of 1.2 eV/Å, net of any in the perfect cell, on an atom of a localised state that misses being stable by 0.03 eV, so that state might gain up to some tenths of an eV by relaxing.", "No run was made at a negative charge, since the search stops where PBEsol shows no level of the defect's own for more electrons, so such a state isn't ruled out.", "The remaining notes are on the crystal's structure and ground state.", "The crystal lies 20 meV per atom above another structure of this formula, one from Alexandria in space group I-4."]}, "run_times": {"this_property": ["Our DFT code, r²SCAN DFPT permittivity and Born charges with their ground state (8 atoms, 200 k-points, 600-point k-mesh for the density and further k-points of its own for the field's response): 2.7 min on 4 vCPUs (AMD EPYC 9R45).", "Our DFT code, RPA@r²SCAN dielectric matrix at one q-point with its ground state (8 atoms, 4 k-points, 765 empty bands, 150 eV screening cutoff): 13 s on 16 vCPUs (AMD EPYC).", "Our DFT code, DD-RSH-CAM single point (8 atoms, 75 k-points): 32 s on 16 vCPUs (AMD EPYC).", "Our DFT code, DD-RSH-CAM's screened stand-in single point with band energies (8 atoms, 75 k-points, bands at 1 k-point): 46 s on 16 vCPUs (AMD EPYC).", "Our DFT code, HSE06 single point with band energies (8 atoms, 75 k-points, bands at 1 k-point): 33 s on 16 vCPUs (AMD EPYC).", "Our DFT code, r²SCAN single point with band energies (8 atoms, 147 k-points, bands at 4 k-points): 6 s on 4 vCPUs (AMD EPYC).", "Our DFT code, r²SCAN DFPT Γ-point phonons, permittivity and Born charges with their ground state (8 atoms, 200 k-points, 600-point k-mesh for the density and further k-points of its own for the field's response): 5.3 min on 4 vCPUs (Intel Xeon 6975P-C).", "pydefect, finite-size charge corrections, 8 runs: 2 s each on 4 vCPUs, summing to 16 s.", "Its runs, timed or not, include those on the perfect crystal, and the semilocal search for the defect's structures."]}}